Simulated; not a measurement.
{"formula": "K2SrCr2O8", "space_group": "R-3m", "property": "electronic permittivity and Born charges", "method": {"name": "HSE06 perturbation theory, with the ions held, on the structure from r²SCAN", "program": "dft", "known_error": "In our tests of HSE06 on 19 crystals without moments, the electronic permittivity was typically 2% from the measured one, and at worst 35% too low."}, "notes": ["The indices and the reflectance, at normal incidence, hold well below the gap and above the vibrations, and the polarisability is by Clausius and Mossotti's relation. A single permittivity is a mean over directions, and the single index and the reflectance follow from the mean electronic permittivity. The principal indices are listed lowest first, and the birefringence is their spread.", "Tensors have x along a and y in the plane of a and b, and a Born tensor is that of the atom at its site's listed position, with a row for each direction of the field. An element's sites are numbered in the structure's order.", "The remaining notes are on the crystal's structure and ground state.", "In a chromate or an alkali metal's vanadate, the gap in r²SCAN can be too wide, as four were by 15 to 23% in our tests."], "caution": "Some of these results are doubtful; see the notes after them.", "values": {"electronic_permittivity": 2.97, "refractive_index": 1.72, "principal_refractive_indices": [1.677, 1.746, 1.746], "birefringence": 0.069, "reflectance_below_the_gap": 0.07, "electronic_polarisability_Å3_per_formula_unit": 18.3, "electronic_permittivity_tensor": [[3.05, 0, 0], [0, 3.05, 0], [0, 0, 2.81]], "born_charges_e": [{"site": "K", "mean": 1.38, "tensor": [[1.26, 0, 0], [0, 1.26, 0], [0, 0, 1.62]]}, {"site": "Sr", "mean": 2.59, "tensor": [[2.97, 0, 0], [0, 2.97, 0], [0, 0, 1.81]]}, {"site": "Cr", "mean": 3.06, "tensor": [[3.23, 0, 0], [0, 3.23, 0], [0, 0, 2.72]]}, {"site": "O1", "mean": -1.2, "tensor": [[-0.67, 0, 0], [0, -0.67, 0], [0, 0, -2.25]]}, {"site": "O2", "mean": -1.51, "tensor": [[-2.28, 0.89, 0.38], [0.89, -1.25, -0.22], [0.4, -0.23, -1.0]]}]}, "structure": {"cell": {"a": 5.641, "c": 21.059}, "sites": [["K", "6c", 0, 0, 0.1986], ["Sr", "3a", 0, 0, 0], ["Cr", "6c", 0, 0, 0.4011], ["O", "6c", 0, 0, 0.3238], ["O", "18h", 0.1591, 0.8409, 0.5735]], "relaxed_in": "r²SCAN", "starting_structure": "a calculated one from the Materials Cloud three-dimensional crystals database, as copied in the data set Massive Atomic Diversity"}, "ground_state": {"method": "r²SCAN", "program": "dft", "energy_above_hull_meV_per_atom": 0, "magnetic_order": "none"}, "notes_on_the_results": {"notes": ["The structure's stability wasn't tested in HSE06. In r²SCAN a vibration at Γ is imaginary, at 53i cm⁻¹."]}, "run_times": {"this_property": ["HSE06 single point (13 atoms, 16 k-points): 8 s on 16 vCPUs (AMD EPYC).", "HSE06 DFPT permittivity and Born charges with their ground state (13 atoms, 16 k-points, further k-points of its own for the field's response): 28 s on 16 vCPUs (AMD EPYC).", "Together these used 9.6 vCPU-minutes."]}}